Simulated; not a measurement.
{"formula": "In3AsS3", "space_group": "Cm", "property": "Seebeck coefficient against doping and temperature", "of": {"carriers": "holes"}, "method": {"name": "Boltzmann equation at a constant relaxation time, on r²SCAN's bands with spin–orbit coupling and without rVV10", "program": "The DFT code and BoltzTraP2 26.3.1", "known_error": "In our tests on 18 doped crystals with gaps under 1 eV in r²SCAN, it missed 76 measured coefficients by 24 μV/K in the median, and nine in ten by under 100."}, "notes": ["BoltzTraP2 interpolated the bands from 441 k-points that symmetry leaves distinct, and misses further points near the edges by about 1 meV.", "Each mass is that of one parabolic band with as many holes and the same conductivity or Seebeck coefficient. Those are of the holes alone, and count the undoped crystal's own among them.", "While one sign of carrier conducts, the coefficient depends on how the relaxation time changes with energy, and not on its length. The second set of values has scattering in proportion to the density of states, which in doped crystals missed measurements by more, nearly always falling short, and sometimes had the wrong sign.", "The highest power factor is sought among the dopings of 10¹⁷ to 10²¹ per cm³ that give the coefficient the carriers' own sign, and leave the Fermi level within 0.5 eV of the gap.", "Doping only moves the Fermi level in the static crystal's bands, which is crude at 10²¹ per cm³. Phonon drag and polarons are left out, and whether the crystal can be so doped or so heated isn't calculated."], "caution": "Some of these results are doubtful; see the notes after them.", "structure": {"cell": {"a": 13.635, "b": 4.058, "c": 7.06, "beta": 101.59}, "sites": [["In", "2a", 0, 0, 0], ["In", "2a", 0.2192, 0, 0.7627], ["In", "2a", 0.4801, 0, 0.4857], ["As", "2a", 0.4142, 0, 0.8036], ["S", "2a", 0.1797, 0, 0.0798], ["S", "2a", 0.6669, 0, 0.5459], ["S", "2a", 0.917, 0, 0.2902]], "relaxed_in": "r²SCAN+rVV10", "starting_structure": "a calculated one, made by putting other elements into a structure from the Materials Project or the Crystallography Open Database and relaxing it with the learned potential PET-OMat"}, "values": {"net_doping_per_cm3": [1e+18, 1e+19, 1e+20, 1e+21], "seebeck_coefficient_microvolt_per_K": {"300 K": [589, 391, 198, 33], "600 K": [649, 454, 256, 63], "900 K": [160, 472, 285, 86]}, "seebeck_coefficient_with_scattering_by_density_of_states_microvolt_per_K": {"300 K": [552, 355, 171, 27], "600 K": [509, 433, 239, 60], "900 K": [-458, 178, 270, 84]}, "seebeck_coefficient_by_axis_microvolt_per_K": {"best conducting": {"300 K": [591, 393, 200, 35], "600 K": [653, 456, 258, 66], "900 K": [379, 481, 287, 88]}, "second": {"300 K": [572, 374, 181, 5], "600 K": [616, 428, 229, 21], "900 K": [-448, 408, 252, 42]}, "third": {"300 K": [599, 400, 202, 6], "600 K": [604, 441, 241, 24], "900 K": [-252, 331, 261, 54]}}, "conductivity_over_relaxation_time_1e18_per_ohm_m_s": {"300 K": [0.035, 0.35, 3.4, 26], "600 K": [0.031, 0.31, 3.0, 24], "900 K": [0.053, 0.27, 2.6, 21]}, "conductivity_over_relaxation_time_by_axis_1e18_per_ohm_m_s": {"best conducting": {"300 K": [0.092, 0.92, 9.1, 72], "600 K": [0.083, 0.83, 8.1, 66], "900 K": [0.11, 0.74, 7.3, 60]}, "second": {"300 K": [0.0087, 0.086, 0.81, 4.2], "600 K": [0.0065, 0.064, 0.61, 3.4], "900 K": [0.025, 0.051, 0.47, 2.8]}, "third": {"300 K": [0.003, 0.03, 0.3, 1.9], "600 K": [0.0027, 0.027, 0.26, 1.6], "900 K": [0.022, 0.024, 0.21, 1.3]}}, "undoped_seebeck_coefficient_microvolt_per_K": {"600 K": -420, "900 K": -286}, "undoped_seebeck_coefficient_with_scattering_by_density_of_states_microvolt_per_K": {"600 K": -621, "900 K": -409}, "undoped_seebeck_coefficient_by_axis_microvolt_per_K": {"best conducting": {"600 K": -188, "900 K": -112}, "second": {"600 K": -662, "900 K": -464}, "third": {"600 K": -604, "900 K": -427}}, "undoped_conductivity_over_relaxation_time_1e18_per_ohm_m_s": {"600 K": 0.0036, "900 K": 0.071}, "undoped_conductivity_over_relaxation_time_by_axis_1e18_per_ohm_m_s": {"best conducting": {"600 K": 0.0052, "900 K": 0.1}, "second": {"600 K": 0.0032, "900 K": 0.064}, "third": {"600 K": 0.0023, "900 K": 0.046}}, "undoped_carriers_of_each_sign_per_cm3": {"600 K": 1.8e+16, "900 K": 4.1e+17}, "fermi_level_below_the_valence_band_top_eV": {"300 K": [-0.12, -0.06, 0.01, 0.17], "600 K": [-0.28, -0.16, -0.04, 0.16], "900 K": [-0.46, -0.29, -0.1, 0.15]}, "conductivity_mass_in_electron_masses": {"300 K": [0.81, 0.81, 0.83, 1.1], "600 K": [0.92, 0.92, 0.94, 1.2], "900 K": [1.0, 1.0, 1.1, 1.3]}, "seebeck_mass_in_electron_masses": {"300 K": [2.1, 2.1, 2.0, 1.1], "600 K": [1.7, 1.7, 1.7, 1.1], "900 K": [1.4, 1.4, 1.4, 1.0]}, "highest_power_factor_over_relaxation_time_1e10_W_per_m_K2_s": {"300 K": 14, "600 K": 23, "900 K": 27}, "doping_at_that_power_factor_per_cm3": {"300 K": 2e+20, "600 K": 2e+20, "900 K": 3e+20}, "seebeck_coefficient_at_that_power_factor_microvolt_per_K": {"300 K": 162, "600 K": 181, "900 K": 188}, "gap_of_these_bands_eV": 0.77}, "ground_state": {"method": "r²SCAN+rVV10", "program": "dft", "energy_above_hull_meV_per_atom": 73, "magnetic_order": "none"}, "notes_on_the_results": {"notes": ["The undoped crystal's own electrons and holes change the coefficient by 10 μV/K or more up to 10¹⁹ per cm³ at 900 K, and the second set's often at heavier doping and lower temperature too. Those values hang on the gap, and on giving electrons and holes the same relaxation time. r²SCAN usually makes a gap too narrow. HSE06 gives these bands a gap of 1.25 eV.", "The bands have a gap of 0.77 eV, against a gap of 0.78 eV without spin–orbit coupling.", "Within 0.3 eV of their top, the valence bands have maxima at the zone-boundary point k = (1, 0, 0) (one valley). Here k is in the reciprocal axes of the conventional cell. Valleys with a barrier of under 15 meV between them count as one.", "The undoped values hang on the gap, and the coefficient above all on the assumption that electrons and holes have the same relaxation time. At 600 K they hold only for a perfect crystal, since a real one's defects can outnumber so few carriers. At 300 K the gap is too wide for the sums to give them.", "The values without an axis are for grains of all orientations side by side. In so low a symmetry the axes are the conductivity's principal ones, which are found anew at each doping and temperature. It can conduct under 5% as well along the second and along the third as it does at best, so the coefficient there is of little use, and a few carriers of the other sign can set it.", "The remaining notes are on the crystal's structure and ground state.", "At its size, the gap in r²SCAN+rVV10 is typically 20 to 40% too narrow, by our tests, and can be under half the real one."]}, "run_times": {"this_property": ["r²SCAN single point, 2 runs (7 atoms): 7 s (60 k-points) and 16 s (225 k-points) on 4 vCPUs (AMD EPYC).", "r²SCAN single point with band energies (7 atoms, 128 k-points, bands at 181 k-points): 12 s on 16 vCPUs (AMD EPYC).", "r²SCAN single point with band energies (7 atoms, 128 k-points, bands at 16 k-points): 18 s on 4 vCPUs (AMD EPYC).", "r²SCAN+SOC single point with band energies, 4 runs (7 atoms, 96 k-points): from 10 s (bands at 12 k-points) to 49 s (bands at 256 k-points) on 16 vCPUs (AMD EPYC), summing to 1.7 min.", "BoltzTraP2, band interpolation and Boltzmann transport (7 atoms, 12 bands, 441 irreducible k-points): 38 s on 4 vCPUs (AMD EPYC).", "BoltzTraP2, band interpolation and search for valleys (7 atoms, 12 bands, 441 irreducible k-points): 24 s on 4 vCPUs (AMD EPYC).", "Together these used 38 vCPU-minutes."]}}